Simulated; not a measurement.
{"formula": "Ce(IO3)4", "space_group": "P4_2/n", "property": "dielectric response", "method": {"name": "r²SCAN perturbation theory for the field, and r²SCAN+rVV10 finite displacements for the vibrations, at 0 K", "program": "dft", "known_error": "In our tests against measurements, in r²SCAN, electronic permittivities under 5, in transition metals' compounds, were typically 10% off (4 crystals), and static ones under 20 were 4% off (85, mostly measured at room temperature)."}, "notes": ["The indices and the reflectance, at normal incidence, hold well below the gap and above the vibrations, and the polarisability is by Clausius and Mossotti's relation. A single permittivity is a mean over directions, and the single index and the reflectance follow from the mean electronic permittivity. The principal indices are listed lowest first, and the birefringence is their spread.", "Tensors have x along a and y in the plane of a and b, and a Born tensor is that of the atom at its site's listed position, with a row for each direction of the field. An element's sites are numbered in the structure's order.", "The listed frequencies are harmonic, at Γ and transverse, with each degenerate set given once. Stability away from Γ wasn't calculated.", "The values leave out spin–orbit coupling.", "The remaining notes are on the crystal's structure and ground state.", "The gap in r²SCAN+rVV10 is typically 20 to 30% too narrow, by our tests.", "With spin–orbit coupling a gap in r²SCAN+rVV10 is usually too narrow, so it needn't be nearer the real one than the gap without."], "caution": "Some of these results are doubtful; see the notes after them.", "values": {"static_permittivity": 13.5, "electronic_permittivity": 4.78, "ionic_permittivity": 8.74, "refractive_index": 2.19, "principal_refractive_indices": [2.123, 2.123, 2.307], "birefringence": 0.184, "reflectance_below_the_gap": 0.139, "electronic_polarisability_Å3_per_formula_unit": 33.9, "static_permittivity_tensor": [[10.1, 0, 0], [0, 10.1, 0], [0, 0, 20.4]], "electronic_permittivity_tensor": [[4.51, 0, 0], [0, 4.51, 0], [0, 0, 5.32]], "born_charges_e": [{"site": "Ce", "mean": 6.29, "tensor": [[5.36, -1.09, 0], [1.09, 5.36, 0], [0, 0, 8.16]]}, {"site": "I", "mean": 4.26, "tensor": [[5.3, 0.1, -0.11], [-0.62, 2.98, -0.66], [-0.28, -0.33, 4.51]]}, {"site": "O1", "mean": -1.95, "tensor": [[-2.36, -0.1, -0.91], [0.2, -1.06, 0.26], [-1.35, -0.23, -2.42]]}, {"site": "O2", "mean": -2.11, "tensor": [[-2.45, -0.61, 1.07], [-0.22, -1.34, -0.26], [1.64, 0.28, -2.55]]}, {"site": "O3", "mean": -1.77, "tensor": [[-1.55, -0.59, 0.28], [-1.1, -2.19, 0.39], [0.27, 0.22, -1.59]]}], "infrared_active_frequencies_cm-1": [68, 88, 102, 131, 131, 160, 169, 177, 190, 196, 213, 252, 318, 326, 368, 391, 409, 421, 666, 673, 743, 785, 802, 814], "permittivity_that_each_adds": [0.14, 0.04, 0.27, 0.09, 0.22, 2.7, 1.26, 0.53, 0.15, 0.3, 0.59, 0.04, 0.41, 0.01, 0.69, 0.0, 0.13, 0.0, 0.08, 0.58, 0.46, 0.01, 0.0, 0.03], "other_optical_frequencies_cm-1": [14, 56, 67, 75, 80, 81, 87, 94, 112, 114, 121, 123, 141, 151, 168, 170, 174, 175, 184, 197, 215, 217, 218, 219, 270, 284, 321, 326, 337, 339, 368, 376, 381, 384, 413, 417, 434, 435, 667, 668, 673, 674, 737, 738, 789, 808, 808, 814, 817, 827], "highest_polar_longitudinal_frequency_cm-1": 830}, "structure": {"origin_choice": 2, "cell": {"a": 9.792, "c": 5.312}, "sites": [["Ce", "2a", 0.25, 0.25, 0.25], ["I", "8g", 0.0287, 0.7483, 0.2159], ["O", "8g", 0.055, 0.3357, 0.0486], ["O", "8g", 0.0926, 0.3255, 0.557], ["O", "8g", 0.1262, 0.8357, 0.7529]], "relaxed_in": "r²SCAN+rVV10", "starting_structure": "a measured one from the Crystallography Open Database"}, "ground_state": {"method": "r²SCAN+rVV10", "program": "dft", "energy_above_hull_meV_per_atom": 0, "magnetic_order": "none"}, "notes_on_the_results": {"notes": ["Of the 8.74 that the ions add to the mean permittivity, 2.70 comes from the vibration at 160 cm⁻¹ (kinetic energy 93% O) and 1.26 from that at 169 cm⁻¹ (72% Ce, 17% O and 10% I). The lowest vibration that adds 0.1 or more is at 68 cm⁻¹ (63% I and 32% O), and adds 0.14. The polar vibrations' mean frequency, weighted by what each adds and taken over inverse squares, is 175 cm⁻¹.", "The lowest optical vibration's kinetic energy is 63% I, 18% O and 18% Ce, and the highest one's 88% O and 12% I.", "The lowest frequency is too near zero to tell whether the crystal would distort, since for such a vibration a real one under 20 cm⁻¹ can't be told from an imaginary one.", "The structure's symmetry forbids piezoelectricity.", "The remaining notes are on the crystal's structure and ground state.", "The ground state's band edges weren't searched for again with spin–orbit coupling, so its gap with that may be too wide."]}, "run_times": {"this_property": ["r²SCAN+rVV10 finite-difference Γ-point phonons with their ground state (34 atoms, 45 k-points): 34 min on 16 vCPUs (Intel Xeon).", "r²SCAN DFPT permittivity and Born charges with their ground state (34 atoms, 45 k-points, 96-point k-mesh for the field's response in a reduced basis): 4.1 min on 16 vCPUs (AMD EPYC).", "Together these used 10 vCPU-hours."]}}